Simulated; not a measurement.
{"formula": "AgGaO2", "space_group": "I-42d", "property": "effective masses", "method": {"name": "r²SCAN without spin–orbit coupling or phonons, as the bare bands' conductivity masses, averaged over each edge's carriers at 300 K", "program": "The DFT code and BoltzTraP2 26.3.1"}, "notes": ["A carrier's mass is the harmonic mean over directions.", "The distance to the next band is the least at one k-point, among the states within 0.1 eV of the edge.", "Values are capped at 50 mₑ. A heavier mass is only rough, and the interpolation's noise can make it far too light.", "Coordinates of k are in the reciprocal axes of the conventional cell.", "The remaining notes are on the crystal's structure and ground state.", "r²SCAN puts Cu's and Ag's filled d levels too high, so such a compound's gap is typically 0.8 to 1.5 eV too narrow, and can close."], "caution": "Some of these results are doubtful; see the notes after them.", "values": {"electron_mass_mₑ": 0.23, "electron_masses_by_direction_mₑ": {"in the ab plane": 0.23, "along c": 0.21}, "electron_density_of_states_mass_mₑ": 0.22, "effective_density_of_conduction_states_at_300_K_per_cm3": 2.5e+18, "conduction_bottom_at": "Γ", "distance_to_the_next_conduction_band_eV": "over 5", "hole_mass_mₑ": 3.4, "hole_masses_by_direction_mₑ": {"in the ab plane": 2.3, "along c": "over 50"}, "hole_density_of_states_mass_mₑ": 14, "effective_density_of_valence_states_at_300_K_per_cm3": 1.4e+21, "valence_top_at": "near k = (0.49, 0, 0)", "distance_to_the_next_valence_band_eV": 0.12}, "structure": {"cell": {"a": 5.113, "c": 8.275}, "sites": [["Ag", "4a", 0, 0, 0], ["Ga", "4b", 0, 0, 0.5], ["O", "8d", 0.3373, 0.25, 0.125]], "relaxed_in": "r²SCAN", "starting_structure": "a calculated one from the Open Quantum Materials Database"}, "ground_state": {"method": "r²SCAN", "program": "dft", "energy_above_hull_meV_per_atom": 88, "magnetic_order": "none"}, "notes_on_the_results": {"notes": ["Electrons, whose edge lies at Γ: 0.23 mₑ in the ab plane and 0.21 along c, with a harmonic mean of 0.23. Their density-of-states mass, with all bands and valleys, is 0.22 mₑ. At the edge's own wavevector, the next band lies 5.35 eV higher. Among the states within 0.1 eV of the edge, that vertical distance falls to about 5.23 eV.", "Holes, whose edge lies at a point near k = (0.49, 0, 0): 2.28 mₑ in the ab plane and 66 along c, with a harmonic mean of 3.37. Their density-of-states mass, with all bands and valleys, is 14.3 mₑ. At the edge's own wavevector, the next band lies 0.27 eV lower. Among the states within 0.1 eV of the edge, that vertical distance falls to about 0.12 eV.", "The gap of these bands, 0.45 eV, is well under HSE06's with spin–orbit coupling, 1.56, so a light band's mass is probably too light.", "The remaining notes are on the crystal's structure and ground state.", "The crystal lies 88 meV per atom above another structure of this formula, one from the Materials Project in space group P6_3/mmc."], "on_the_method": {"known_error": "We have no test on bands as narrow as its holes', whose masses depend strongly on the functional, and whose real carriers often hop as small polarons."}}, "run_times": {"this_property": ["r²SCAN single point with band energies, 4 runs (8 atoms, 200 k-points): from 10 s (bands at 1 k-point) to 30 s (bands at 247 k-points) on 4 vCPUs (AMD EPYC), summing to 64 s.", "r²SCAN single point with band energies, 3 runs (8 atoms, 200 k-points): from 11 s to 14 s (both of those: bands at 320 k-points) on 16 vCPUs (AMD EPYC), summing to 37 s.", "BoltzTraP2, band interpolation and Boltzmann transport (8 atoms, 4 bands, 596 irreducible k-points): 44 s on 4 vCPUs (AMD EPYC).", "Together these used 17 vCPU-minutes."]}}